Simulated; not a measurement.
{"formula": "ScNi2Zn10", "space_group": "Cmcm", "property": "electric field gradients and quadrupole couplings", "method": {"name": "r²SCAN", "program": "dft", "known_error": "In our tests on 74 crystals, 83 quadrupole couplings of various elements lay typically 10% from the measured ones, and within 25% four times in five, though small ones can be far off."}, "notes": ["The gradients are for atoms at rest. Vzz is the tensor's principal value of largest size. A coupling is the size of eQVzz/h, for the isotope's tabulated quadrupole moment Q (Stone, IAEA, INDC(NDS)-0833, 2021). A site's number counts its element's sites in the structure's order."], "caution": "Some of these results are doubtful; see the notes after them.", "values": {"sites": {"Sc": {"Vzz_1e21_V_per_m2": 0.69, "asymmetry": 0.23, "Vzz_axis": "along b", "isotope": "45Sc", "quadrupole_coupling_size_MHz": 3.68, "highest_NQR_line_MHz": 0.785}, "Ni": {"Vzz_1e21_V_per_m2": null}, "Zn1": {"Vzz_1e21_V_per_m2": -4.72, "asymmetry": 0.18, "isotope": "67Zn", "quadrupole_coupling_size_MHz": 13.9, "highest_NQR_line_MHz": 4.15}, "Zn2": {"Vzz_1e21_V_per_m2": 4.29, "asymmetry": 0.38, "isotope": "67Zn", "quadrupole_coupling_size_MHz": 12.7, "highest_NQR_line_MHz": 3.7}, "Zn3": {"Vzz_1e21_V_per_m2": 4.54, "asymmetry": 0.85, "isotope": "67Zn", "quadrupole_coupling_size_MHz": 13.4, "highest_NQR_line_MHz": 3.63}, "Zn4": {"Vzz_1e21_V_per_m2": -2.12, "asymmetry": 0.2, "isotope": "67Zn", "quadrupole_coupling_size_MHz": 6.24, "highest_NQR_line_MHz": 1.86}, "Zn5": {"Vzz_1e21_V_per_m2": -4.38, "asymmetry": 0.8, "isotope": "67Zn", "quadrupole_coupling_size_MHz": 12.9, "highest_NQR_line_MHz": 3.53}}}, "structure": {"cell": {"a": 8.542, "b": 10.019, "c": 8.489}, "sites": [["Sc", "4c", 0, 0.1314, 0.25], ["Ni", "8d", 0.25, 0.25, 0], ["Zn", "8e", 0.227, 0, 0], ["Zn", "8f", 0, 0.1464, 0.5972], ["Zn", "8f", 0, 0.3734, 0.0436], ["Zn", "8g", 0.1552, 0.6299, 0.25], ["Zn", "8g", 0.2284, 0.3694, 0.25]], "relaxed_in": "r²SCAN", "starting_structure": "a calculated one from the Alexandria database"}, "ground_state": {"method": "r²SCAN", "program": "dft", "energy_above_hull_meV_per_atom": 0, "magnetic_order": "none"}, "notes_on_the_results": {"notes": ["In 10²¹ V/m², Vzz comes out as −0.97 (asymmetry 0.82) at Ni. That isn't given as a value, since it changes much with the k-points.", "At Sc, a coarser mesh of k-points changes the gradient by 9%.", "At Zn1, Zn2, Zn3, Zn4 and Zn5, a coarser mesh of k-points may change the gradient by up to a quarter, or by 0.04 × 10²¹ V/m² where it is small.", "Where the asymmetry is near 1, Vzz's sign and axis say little."]}, "run_times": {"this_property": ["r²SCAN single point with electric field gradients, 2 runs (26 atoms): 32 s (150 k-points) and 66 s (300 k-points) on 16 vCPUs (Intel Xeon)."]}}